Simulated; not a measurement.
{"formula": "MgAl2TeO6", "space_group": "C2/c", "property": "infrared spectrum", "method": {"name": "r²SCAN, from the harmonic vibrations at Γ and the Born charges", "program": "dft", "known_error": "In our tests of r²SCAN on 200 measured infrared and Raman lines of 41 crystals, half of the frequencies were within 1.6% and nine in ten within 7%, soft ones worst, but no intensity was compared with a measurement."}, "notes": ["By symmetry, the optical modes are 14Ag + 16Bg, seen in Raman spectra alone; and 13Au + 14Bu, seen in infrared spectra alone.", "Only a few kinds of bond are examined in naming a mode's motion, so it may also stretch others.", "The lines are at their harmonic, transverse frequencies. Stability away from Γ wasn't calculated. Intensities are areas, averaged over directions and for a mole of the formula as it's written. A relative one has the largest as 100, and is null where symmetry forbids the line. Brackets give the direction of the field that is absorbed. Only the main shares of the kinetic energy are given.", "The values leave out spin–orbit coupling.", "The remaining notes are on the crystal's structure and ground state.", "The gap in r²SCAN is typically 20 to 30% too narrow, by our tests."], "caution": "Some of these results are doubtful; see the notes after them.", "values": {"infrared_active_lines": 27, "strongest_line_cm-1": 401, "its_intensity_km_per_mol": 1146, "total_intensity_km_per_mol": 8109, "highest_polar_longitudinal_frequency_cm-1": 964, "lines": [{"frequency_cm-1": 103, "symmetry": "Bg", "relative_intensity": null, "raman_active": true, "kinetic_energy": "Te 38%, O 33%, Al 21%"}, {"frequency_cm-1": 114, "symmetry": "Bg", "relative_intensity": null, "raman_active": true, "kinetic_energy": "Te 74%"}, {"frequency_cm-1": 139, "symmetry": "Ag", "relative_intensity": null, "raman_active": true, "kinetic_energy": "Te 53%, O 33%"}, {"frequency_cm-1": 142, "symmetry": "Bu (⊥ b)", "relative_intensity": 17, "raman_active": false, "kinetic_energy": "O 48%, Te 23%, Al 19%"}, {"frequency_cm-1": 154, "symmetry": "Bg", "relative_intensity": null, "raman_active": true, "kinetic_energy": "Te 55%, O 25%"}, {"frequency_cm-1": 164, "symmetry": "Bu (⊥ b)", "relative_intensity": 8, "raman_active": false, "kinetic_energy": "Mg 40%, Te 29%, O 16%"}, {"frequency_cm-1": 166, "symmetry": "Ag", "relative_intensity": null, "raman_active": true, "kinetic_energy": "O 49%, Al 30%, Te 21%"}, {"frequency_cm-1": 193, "symmetry": "Bg", "relative_intensity": null, "raman_active": true, "kinetic_energy": "O 52%, Mg 37%"}, {"frequency_cm-1": 206, "symmetry": "Au (∥ b)", "relative_intensity": 21, "raman_active": false, "kinetic_energy": "O 47%, Te 35%, Al 17%"}, {"frequency_cm-1": 214, "symmetry": "Ag", "relative_intensity": null, "raman_active": true, "kinetic_energy": "O 48%, Al 29%, Mg 16%"}, {"frequency_cm-1": 234, "symmetry": "Bu (⊥ b)", "relative_intensity": 3, "raman_active": false, "kinetic_energy": "O 82%"}, {"frequency_cm-1": 243, "symmetry": "Au (∥ b)", "relative_intensity": 0, "raman_active": false, "kinetic_energy": "O 76%"}, {"frequency_cm-1": 249, "symmetry": "Bg", "relative_intensity": null, "raman_active": true, "kinetic_energy": "O 85%"}, {"frequency_cm-1": 266, "symmetry": "Bu (⊥ b)", "relative_intensity": 64, "raman_active": false, "kinetic_energy": "O 65%, Te 20%"}, {"frequency_cm-1": 275, "symmetry": "Ag", "relative_intensity": null, "raman_active": true, "kinetic_energy": "O 70%"}, {"frequency_cm-1": 277, "symmetry": "Au (∥ b)", "relative_intensity": 0, "raman_active": false, "kinetic_energy": "O 62%, Mg 20%, Al 16%"}, {"frequency_cm-1": 279, "symmetry": "Bg", "relative_intensity": null, "raman_active": true, "kinetic_energy": "O 53%, Mg 33%"}, {"frequency_cm-1": 280, "symmetry": "Bu (⊥ b)", "relative_intensity": 3, "raman_active": false, "kinetic_energy": "Mg 41%, Te 22%, O 22%"}, {"frequency_cm-1": 288, "symmetry": "Ag", "relative_intensity": null, "raman_active": true, "kinetic_energy": "O 52%, Al 25%, Mg 15%"}, {"frequency_cm-1": 311, "symmetry": "Bu (⊥ b)", "relative_intensity": 0, "raman_active": false, "kinetic_energy": "O 62%, Mg 17%, Al 16%"}, {"frequency_cm-1": 320, "symmetry": "Au (∥ b)", "relative_intensity": 2, "raman_active": false, "kinetic_energy": "O 63%, Mg 19%, Al 16%"}, {"frequency_cm-1": 323, "symmetry": "Bg", "relative_intensity": null, "raman_active": true, "kinetic_energy": "O 55%, Mg 27%"}, {"frequency_cm-1": 332, "symmetry": "Bu (⊥ b)", "relative_intensity": 5, "raman_active": false, "kinetic_energy": "O 80%, Mg 18%"}, {"frequency_cm-1": 344, "symmetry": "Ag", "relative_intensity": null, "raman_active": true, "kinetic_energy": "O 69%, Mg 25%"}, {"frequency_cm-1": 345, "symmetry": "Bg", "relative_intensity": null, "raman_active": true, "kinetic_energy": "O 66%, Al 21%"}, {"frequency_cm-1": 373, "symmetry": "Au (∥ b)", "relative_intensity": 45, "raman_active": false, "kinetic_energy": "O 54%, Al 41%"}, {"frequency_cm-1": 378, "symmetry": "Ag", "relative_intensity": null, "raman_active": true, "kinetic_energy": "O 53%, Al 29%, Mg 18%"}, {"frequency_cm-1": 392, "symmetry": "Au (∥ b)", "relative_intensity": 9, "raman_active": false, "kinetic_energy": "O 48%, Mg 35%, Al 16%"}, {"frequency_cm-1": 395, "symmetry": "Bg", "relative_intensity": null, "raman_active": true, "kinetic_energy": "O 36%, Mg 36%, Al 26%"}, {"frequency_cm-1": 401, "symmetry": "Bu (⊥ b)", "relative_intensity": 100, "raman_active": false, "kinetic_energy": "O 77%"}, {"frequency_cm-1": 412, "symmetry": "Ag", "relative_intensity": null, "raman_active": true, "kinetic_energy": "O 81%"}, {"frequency_cm-1": 415, "symmetry": "Bu (⊥ b)", "relative_intensity": 51, "raman_active": false, "kinetic_energy": "O 62%, Mg 27%"}, {"frequency_cm-1": 424, "symmetry": "Bg", "relative_intensity": null, "raman_active": true, "kinetic_energy": "O 73%, Al 16%"}, {"frequency_cm-1": 446, "symmetry": "Au (∥ b)", "relative_intensity": 14, "raman_active": false, "kinetic_energy": "O 86%"}, {"frequency_cm-1": 458, "symmetry": "Bg", "relative_intensity": null, "raman_active": true, "kinetic_energy": "O 71%, Al 21%"}, {"frequency_cm-1": 492, "symmetry": "Au (∥ b)", "relative_intensity": 6, "raman_active": false, "kinetic_energy": "O 63%, Al 28%"}, {"frequency_cm-1": 503, "symmetry": "Ag", "relative_intensity": null, "raman_active": true, "kinetic_energy": "O 75%, Al 24%"}, {"frequency_cm-1": 508, "symmetry": "Bu (⊥ b)", "relative_intensity": 36, "raman_active": false, "kinetic_energy": "O 51%, Al 40%"}, {"frequency_cm-1": 530, "symmetry": "Ag", "relative_intensity": null, "raman_active": true, "kinetic_energy": "O 75%, Al 23%"}, {"frequency_cm-1": 535, "symmetry": "Bg", "relative_intensity": null, "raman_active": true, "kinetic_energy": "O 72%"}, {"frequency_cm-1": 540, "symmetry": "Au (∥ b)", "relative_intensity": 10, "raman_active": false, "kinetic_energy": "O 93%"}, {"frequency_cm-1": 549, "symmetry": "Bu (⊥ b)", "relative_intensity": 39, "raman_active": false, "kinetic_energy": "Al 52%, O 42%"}, {"frequency_cm-1": 613, "symmetry": "Ag", "relative_intensity": null, "raman_active": true, "kinetic_energy": "O 62%, Al 29%"}, {"frequency_cm-1": 637, "symmetry": "Bg", "relative_intensity": null, "raman_active": true, "kinetic_energy": "O 60%, Al 40%", "motion": "stretches Al–O"}, {"frequency_cm-1": 637, "symmetry": "Au (∥ b)", "relative_intensity": 31, "raman_active": false, "kinetic_energy": "Al 68%, O 32%", "motion": "stretches Al–O"}, {"frequency_cm-1": 662, "symmetry": "Bu (⊥ b)", "relative_intensity": 93, "raman_active": false, "kinetic_energy": "O 81%, Al 17%", "motion": "stretches Al–O"}, {"frequency_cm-1": 669, "symmetry": "Bg", "relative_intensity": null, "raman_active": true, "kinetic_energy": "O 50%, Al 48%", "motion": "stretches Al–O"}, {"frequency_cm-1": 678, "symmetry": "Au (∥ b)", "relative_intensity": 41, "raman_active": false, "kinetic_energy": "O 81%, Al 17%", "motion": "stretches Al–O"}, {"frequency_cm-1": 700, "symmetry": "Ag", "relative_intensity": null, "raman_active": true, "kinetic_energy": "O 78%, Al 21%", "motion": "stretches Al–O"}, {"frequency_cm-1": 747, "symmetry": "Bg", "relative_intensity": null, "raman_active": true, "kinetic_energy": "O 72%, Al 28%", "motion": "stretches Al–O"}, {"frequency_cm-1": 757, "symmetry": "Ag", "relative_intensity": null, "raman_active": true, "kinetic_energy": "O 83%, Al 16%", "motion": "stretches Al–O"}, {"frequency_cm-1": 761, "symmetry": "Bu (⊥ b)", "relative_intensity": 13, "raman_active": false, "kinetic_energy": "O 77%, Al 23%", "motion": "stretches Al–O"}, {"frequency_cm-1": 784, "symmetry": "Au (∥ b)", "relative_intensity": 1, "raman_active": false, "kinetic_energy": "O 77%, Al 23%", "motion": "stretches Al–O"}, {"frequency_cm-1": 875, "symmetry": "Au (∥ b)", "relative_intensity": 19, "raman_active": false, "kinetic_energy": "O 87%", "motion": "stretches Al–O"}, {"frequency_cm-1": 878, "symmetry": "Bu (⊥ b)", "relative_intensity": 77, "raman_active": false, "kinetic_energy": "O 71%, Al 29%", "motion": "stretches Al–O"}, {"frequency_cm-1": 880, "symmetry": "Ag", "relative_intensity": null, "raman_active": true, "kinetic_energy": "O 71%, Al 29%", "motion": "stretches Al–O"}, {"frequency_cm-1": 884, "symmetry": "Bg", "relative_intensity": null, "raman_active": true, "kinetic_energy": "O 84%, Al 15%", "motion": "stretches Al–O"}]}, "structure": {"cell": {"a": 10.083, "b": 8.618, "c": 5.475, "beta": 104.35}, "sites": [["Mg", "4e", 0, 0.0938, 0.25], ["Al", "8f", 0.2089, 0.405, 0.2597], ["Te", "4e", 0, 0.7186, 0.25], ["O", "8f", 0.1047, 0.1087, 0.6469], ["O", "8f", 0.1198, 0.2398, 0.1125], ["O", "8f", 0.1653, 0.4454, 0.54]], "relaxed_in": "r²SCAN", "starting_structure": "a calculated one from the Alexandria database"}, "ground_state": {"method": "r²SCAN", "program": "dft", "energy_above_hull_meV_per_atom": 72, "magnetic_order": "none"}, "notes_on_the_results": {"notes": ["The second strongest line, at 662 cm⁻¹, is 93% as strong as the strongest, so a small error could make them change places.", "The Born charges, as means over directions and each element's atoms, are 2.11 for Mg, 2.85 for Al, 4.66 for Te and −2.08 for O. A line's dipole needn't follow from the mean Born charges, since their principal values run from 1.62 to 2.35 for Mg and from −3.17 to −1.27 for O."]}, "run_times": {"this_property": ["r²SCAN DFPT Γ-point phonons, permittivity and Born charges with their ground state (20 atoms, 48 k-points, further k-points of its own for the field's response): 33 s on 16 vCPUs (Intel Xeon)."]}}